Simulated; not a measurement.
{"formula": "Rb2NaTmCl6", "space_group": "Fm-3m", "property": "dielectric response", "method": {"name": "r²SCAN perturbation theory for the field, and r²SCAN+rVV10 finite displacements for the vibrations, at 0 K", "program": "our DFT code", "known_error": "In our tests against measurements, in r²SCAN, electronic permittivities of main-group and closed-shell compounds were typically 4% too high (65 crystals), but no tested crystal had 4f in the core without being an oxide."}, "notes": ["The indices and the reflectance, at normal incidence, hold well below the gap and above the vibrations, and the polarisability is by Clausius and Mossotti's relation.", "Tensors have x along a and y in the plane of a and b, and a Born tensor is that of the atom at its site's listed position, with a row for each direction of the field.", "The listed frequencies are harmonic, at Γ and transverse, with each degenerate set given once, and a negative one is imaginary. Stability away from Γ wasn't calculated.", "The remaining notes are on the crystal's structure and ground state.", "A real form can lie above another if it is made at high pressure or temperature. DFT can also misrank two forms, as r²SCAN puts rutile above anatase, and hcp Co above bcc.", "Tm is calculated as trivalent, with its 4f electrons held in the core, so their moment and levels are left out. Its PAW file is pslibrary's, regenerated with an added f projector that was set by agreement with VASP.", "Tm's empty 4f level may really lie below the conduction band, and narrow the gap.", "The gap in r²SCAN+rVV10 is usually too narrow, unless a real 4f level lies inside it."], "caution": "Some of these results are doubtful; see the notes after them.", "values": {"static_permittivity": null, "electronic_permittivity": 2.59, "ionic_permittivity": null, "refractive_index": 1.61, "principal_refractive_indices": [1.61, 1.61, 1.61], "birefringence": 0.0, "reflectance_below_the_gap": 0.055, "electronic_polarisability_Å3_per_formula_unit": 23.7, "static_permittivity_tensor": null, "electronic_permittivity_tensor": [[2.59, 0, 0], [0, 2.59, 0], [0, 0, 2.59]], "born_charges_e": [{"site": "Rb", "mean": 1.25}, {"site": "Na", "mean": 1.21}, {"site": "Tm", "mean": 3.36}, {"site": "Cl", "mean": -1.18, "tensor": [[-1.84, 0, 0], [0, -0.85, 0], [0, 0, -0.85]]}], "infrared_active_frequencies_cm-1": [43, 103, 196, 278], "permittivity_that_each_adds": null, "other_optical_frequencies_cm-1": [-47, 42, 70, 129, 252, 312], "highest_polar_longitudinal_frequency_cm-1": 312}, "structure": {"cell": {"a": 10.459}, "sites": [["Rb", "8c", 0.25, 0.25, 0.25], ["Na", "4a", 0, 0, 0], ["Tm", "4b", 0.5, 0.5, 0.5], ["Cl", "24e", 0.2546, 0, 0]], "relaxed_in": "r²SCAN+rVV10", "starting_structure": "a measured one from the Crystallography Open Database"}, "ground_state": {"method": "r²SCAN+rVV10", "program": "our DFT code", "energy_above_hull_meV_per_atom": 11, "magnetic_order_without_4f_moments": "none"}, "notes_on_the_results": {"notes": ["The static permittivity is too unsure to count as a result. A vibration at Γ is imaginary, at 47i cm⁻¹, so in r²SCAN+rVV10 the crystal would distort, unless zero-point motion or heat holds it. The ions' response holds only at a minimum. Moving the atoms along the vibration at 47i cm⁻¹ would lower the space group to I4/m, R-3 or C2/m, or further, depending on how its components are combined. As calculated, the static permittivity would be 11.0.", "The lowest optical vibration's kinetic energy is 100% Cl, and the highest one's 100% Cl.", "The structure's symmetry forbids piezoelectricity.", "The remaining notes are on the crystal's structure and ground state.", "The crystal's relaxation began in space group I4/mmm with 10 atoms in the primitive cell, and ended within 0.03 Å of the higher symmetry of space group Fm-3m.", "The crystal lies 11 meV per atom above another structure of this formula, one from Alexandria in space group P2_1/c."]}, "run_times": {"this_property": ["Our DFT code, r²SCAN+rVV10 finite-difference Γ-point phonons with their ground state (10 atoms, 3×3×3 k-mesh): 5.6 min on 16 vCPUs (AMD EPYC).", "Our DFT code, r²SCAN DFPT permittivity and Born charges with their ground state (10 atoms, 3×3×3 k-mesh, 4×4×4 k-mesh for the field's response in a reduced basis, 8×8×8 k-mesh for the sum of the electric susceptibility): 1.7 min on 4 vCPUs (AMD EPYC).", "Together these used 97 vCPU-minutes."]}}